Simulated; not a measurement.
{"property": "binding energies and charge levels of a defect pair", "host": "bixbyite In₂O₃", "formula": "In2O3", "space_group": "Ia-3", "defect": "Ge on a site of In next to an interstitial F", "symbol": "Ge_In–F_i", "method": "The defects' values and the gaps are calculated by DFT, and not measured. The main ones are the hybrid HSE06's, with PBE0's and r²SCAN's beside them where those were obtained. The program is the DFT code, a plane-wave PAW code, at 420 eV, with one mean-value k-point in each supercell. In every functional the cell is held at r²SCAN's lattice, and the host's sites and the distances between them are r²SCAN's. At each charge r²SCAN relaxed many starts in the small cell (sites, bonds made or broken, spins and random moves), and the best of those in the main cell. HSE06 then relaxed the best few at the charges that might be stable, with further starts where a carrier might settle on one atom. PBE0, whose gap is wider, relaxed HSE06's lowest states again. Charged cells have Kumagai and Oba's correction (Phys. Rev. B 89, 195205), by our own code, with the static permittivity. Band edges are the perfect crystal's in the same functional, a hybrid's from a coarse mesh plus r²SCAN's change to a fine one, and they aren't shifted to the measured gap. As a check of the size, r²SCAN's lowest structures were relaxed again in the large cell. There is no spin–orbit coupling, dispersion term or vibrational energy. Each run's spin is collinear and fixed. Open shells with no net spin were tried only on dangling bonds in a covalent crystal, or where some moments had turned over by themselves. Holes on separate anions were mostly tried only with parallel spins, so their net spin is undecided.", "known_error": "Against 60 measured levels of pairs, most of them in Si and none a deep one in an oxide, this method's HSE06 missed by 0.09 eV on average and by at most 0.42, so close levels or spins may be in the wrong order, and 14 of the 60 came out metastable or at or beyond a band's edge. Against 18 measured binding energies HSE06 missed by 0.21 eV on average and by at most 0.74, nearly always binding too strongly. Other functionals' values weren't checked against measurements. Levels in wide-gap oxides and nitrides are probably less sure, since they move with the share of exact exchange. The large cell moved about 95% of r²SCAN's levels and bindings by 0.09 eV or less, though it tends to move a layered host's further. Searching 61 defects again, with three times the random moves, found a lower state in HSE06 for 5 of them, by 0.2 to 0.5 eV, and at 7 of 183 stable charges.", "definitions": "The two parts are nearest neighbours of their kinds of site, and an interstitial lies beside its partner or on an atom beside it. A binding energy is the separate parts' energy less the pair's, so it's positive where they attract. At a fixed charge the parts share it in the cheapest way that their counted states allow, which may leave a hole (h⁺) or an electron (e⁻) to the crystal. At a given Fermi level each has its own stable charge, and electrons come and go at that level. A neutral defect is the lowest of its neutral state and its charged ones with their carriers given to the crystal, at the band's edge or self-trapped. Each charge has the lowest sites, shape and spin that were found for it, so a level may join states on unlike sites. Levels are thermodynamic. Stable charges, structures and unlabelled values are HSE06's. A level at or just beyond an edge is of a localised state, and may lie inside the real gap, above all where HSE06's is too narrow. Another functional's values are for the same charges, from its own valence band, and may lie outside its own gap. They're left out where no such state was obtained in it, or its lowest isn't counted. A state isn't counted if a carrier has over 30% of its weight spread on the far half of the atoms, so shallow, hydrogen-like levels are missing, and such a donor or acceptor shows as charged across the gap. Nor is one in which the host breaks down at an extreme charge, by joining its anions with more holes than the parts bring or by further atoms leaving their sites, though most that have a milder charge's shape do count, as do most pairs with v_O at +2. Such states weren't searched in full. A state's energy is its cell's less the perfect cell's, with its electrons exchanged at the valence band's top and no reservoir for its atoms. Its nearest atoms are in Å from its middle. An atom's moment is the spin in its share of the cell, which can be a neighbour's dangling bond's. A small v is a vacancy.", "notes_with_values_in_HSE06_unless_they_name_another_method": ["Some of these results are doubtful; see the notes after them."], "band_gap_eV": {"HSE06": 2.6, "PBE0": 3.3, "r2SCAN": 1.66}, "binding_energies": {"at_fixed_charge": [{"reaction": "Ge_In(+1) + F_i(0) → Ge_In–F_i(+1)", "binding_eV": {"HSE06": 0.33, "PBE0": 0.33, "r2SCAN": 0.34, "r2SCAN_in_the_large_cell": 0.3}}, {"reaction": "Ge_In(+1) + F_i(-1) → Ge_In–F_i(0)", "binding_eV": {"HSE06": 0.63, "PBE0": 0.63, "r2SCAN": 0.62, "r2SCAN_in_the_large_cell": 0.61}}], "by_fermi_level_in_HSE06": [{"fermi_level": "the host's own trapped hole's", "reaction": "Ge_In(+1) + F_i(+1) + e⁻ → Ge_In–F_i(+1)", "doubt": "Undecided, since in HSE06 it would move by +1.5 eV with the rearranged states that aren't counted.", "binding_eV": {"HSE06": 0.2}}, {"fermi_level": "mid-gap", "reaction": "Ge_In(+1) + F_i(-1) → Ge_In–F_i(0)", "binding_eV": {"HSE06": 0.63}}, {"fermi_level": "the conduction band's bottom", "reaction": "Ge_In(+1) + F_i(-1) → Ge_In–F_i(0)", "binding_eV": {"HSE06": 0.63}}], "between_neutral_defects_in_HSE06": {"binding_eV": {"HSE06": 2.24}, "with_their_carriers_in_the_crystal": ["Ge_In(+1)"]}}, "stable_charges_in_HSE06": [1, 0], "charge_transition_levels": [{"transition": "(+1/0)", "above_valence_band_eV": {"HSE06": 0.69, "PBE0": 1.07, "r2SCAN": 0.01, "r2SCAN_in_the_large_cell": 0.0}, "below_conduction_band_in_HSE06_eV": 1.91}], "parts_alone": {"Ge_In": {"stable_charges_in_HSE06": [1], "charge_transition_levels": []}, "F_i": {"stable_charges_in_HSE06": [1, 0, -1], "charge_transition_levels": [{"transition": "(+1/0)", "above_valence_band_eV": {"HSE06": 0.24, "PBE0": 0.61}, "below_conduction_band_in_HSE06_eV": 2.36}, {"transition": "(0/-1)", "above_valence_band_eV": {"HSE06": 0.99, "PBE0": 1.37, "r2SCAN": 0.29, "r2SCAN_in_the_large_cell": 0.3}, "below_conduction_band_in_HSE06_eV": 1.61}]}}, "states": [{"method": "HSE06", "charge": 1, "stable_for_fermi_levels_eV": [0.0, 0.69], "net_spin_μB": 1, "structure": "One F lies between the sites, with 3 In at 2.10 to 2.66 Å and 4 O at 2.34 to 2.72 Å. One Ge lies on a 6-fold site of In, with 6 O at 1.86 to 1.99 Å. Those two atoms are 3.80 Å apart. Of the host's other atoms, these have drawn apart: In–O from 2.21 to 3.16 Å. Its largest moments, in μB, are 0.81 on O and 0.13 on O.", "energy_eV": {"HSE06": 498.026}, "of_which_Kumagai_Oba_correction_eV": 0.134, "nearest_atoms": ["F 0.81 1.49 -0.85", "Ge -0.81 -1.49 0.85", "O -1.58 -2.71 2.03", "O -0.50 -0.44 -0.68", "O 0.50 -0.56 1.89", "O 0.50 -2.66 0.00", "O -2.07 -0.18 1.62", "O -2.05 -2.24 -0.52", "In 1.91 0.90 0.84", "In -0.82 1.24 -2.21", "O 3.07 2.38 -0.14", "O 0.57 2.82 -3.03", "In 2.10 3.63 -1.75", "O -1.78 2.28 -0.62", "O 0.69 2.31 1.81", "O 2.85 -0.43 -0.61", "O 0.62 -0.02 -3.29"], "next_state_found": {"method": "HSE06", "higher_by_eV": {"HSE06": 0.11}, "net_spin_μB": 1, "structure": "One Ge lies on a 6-fold site of In, with 5 O at 1.87 to 2.00 Å and 1 F at 1.88 Å. One F lies between the sites, with 1 Ge at 1.88 Å, 6 O at 2.21 to 2.83 Å and 1 In at 2.32 Å. Those two atoms are 1.88 Å apart. Its largest moments, in μB, are 0.86 on O."}}, {"method": "HSE06", "charge": 0, "stable_for_fermi_levels_eV": [0.69, 2.6], "net_spin_μB": 0, "structure": "One F lies between the sites, with 4 In at 2.16 to 2.69 Å and 6 O at 2.44 to 2.71 Å. One Ge lies on a 6-fold site of In, with 6 O at 1.83 to 1.98 Å. Those two atoms are 4.08 Å apart.", "energy_eV": {"HSE06": 498.714}, "of_which_Kumagai_Oba_correction_eV": 0, "nearest_atoms": ["F 0.79 1.71 -0.78", "Ge -0.79 -1.71 0.78", "O -0.11 -0.58 -0.49", "O -1.56 -2.96 2.04", "O 0.50 -3.00 0.01", "O -2.06 -2.54 -0.48", "O -2.06 -0.44 1.61", "O 0.49 -0.87 2.04", "In 1.76 0.53 0.75", "In -0.76 0.89 -2.06", "In 2.09 3.33 -1.71", "O 3.10 2.04 -0.07", "O 0.60 2.55 -3.07", "O -1.81 1.99 -0.57", "O 0.68 2.01 1.84", "In -0.72 3.34 0.74", "O 0.59 4.41 -0.63"]}], "search": {"charges_tried": [-2, -1, 0, 1, 2], "r2SCAN_relaxations_in_the_small_cell": 350, "r2SCAN_relaxations_in_the_main_cell": 29, "HSE06_relaxations": 19}, "host_crystal": {"lattice": "relaxed in r²SCAN", "primitive_cell_Å": ["5.0785 5.0785 5.0785", "5.0785 -5.0785 -5.0785", "-5.0785 5.0785 -5.0785"], "atoms_Å": ["In 0.0000 0.0000 0.0000", "In 0.0000 5.0785 0.0000", "In 0.0000 0.0000 -5.0785", "In 5.0785 0.0000 0.0000", "In -2.1945 5.0785 -2.5393", "In 7.2731 0.0000 -2.5393", "In 2.1945 0.0000 -2.5393", "In 2.8840 5.0785 -2.5393", "In 2.5393 2.8840 0.0000", "In 2.5393 2.1945 -5.0785", "In 7.6178 2.1945 0.0000", "In -2.5393 2.8840 -5.0785", "In 0.0000 2.5393 -7.2731", "In 5.0785 2.5393 2.1945", "In 5.0785 2.5393 -2.8840", "In 0.0000 2.5393 -2.1945", "O 0.9685 1.4232 -3.7361", "O 4.1100 3.6553 -1.3424", "O -0.9685 3.6553 -3.7361", "O 6.0471 1.4232 -1.3424", "O 0.9685 8.7339 -1.3424", "O 4.1100 -3.6553 -3.7361", "O -0.9685 6.5017 -1.3424", "O 6.0471 -1.4232 -3.7361", "O 1.3424 6.0471 -3.6553", "O 3.7361 -0.9685 -1.4232", "O 1.3424 4.1100 -1.4232", "O 3.7361 0.9685 -3.6553", "O 3.7361 6.0471 3.6553", "O 1.3424 -0.9685 -8.7339", "O 3.7361 4.1100 1.4232", "O 1.3424 0.9685 -6.5017", "O 1.4232 6.4210 0.9685", "O 3.6553 -1.3424 -6.0471", "O 3.6553 6.4210 -0.9685", "O 1.4232 -1.3424 -4.1100", "O 3.6553 3.7361 -4.1100", "O 1.4232 1.3424 -0.9685", "O 1.4232 3.7361 -6.0471", "O 3.6553 1.3424 0.9685"], "static_permittivity_in_r2SCAN_xx_yy_zz": [10.5, 10.5, 10.5], "supercells": {"small": {"atoms": 80, "nearest_image_Å": 10.2}, "main": {"atoms": 160, "nearest_image_Å": 14.4, "matrix": [[-1, 1, 0], [-1, -1, -2], [-1, -2, -1]], "k_point": [-0.02, 0.52, -0.25]}, "large": {"atoms": 320, "nearest_image_Å": 17.6}}}, "notes_on_the_results": {"notes_with_values_in_HSE06_unless_they_name_another_method": ["In HSE06, for Fermi levels from 0.00 to 1.13 eV, the atoms of Ge_In–F_i are lowest at the charge +2, by up to 1.57 eV, with an atom on or near another's site. That is taken as another defect and isn't counted, so the charges that are given as stable there are only metastable. There: One Ge lies 0.42 Å from a 6-fold site of In, with 5 O at 1.79 to 2.02 Å. One F lies 0.69 Å from a 4-fold site of O, with 3 In at 2.09 to 2.52 Å and 1 O at 2.35 Å. One O lies between the sites, with 1 O at 1.43 Å, 1 Ge at 1.85 Å and 1 In at 2.15 Å.", "F_i(+1) is metastable: in r²SCAN the same atoms are 1.06 eV lower as another defect, which isn't counted and wasn't itself searched. There: One O lies between the sites, with 1 O at 1.49 Å and 2 In at 2.11 to 2.16 Å. One F lies on a 4-fold site of O, with 4 In at 2.28 to 2.37 Å and 6 O at 2.54 to 2.93 Å. Those two atoms are 2.54 Å apart. Of the host's other atoms, these have drawn apart: O–In from 2.21 to 2.96 Å.", "In r²SCAN, at some Fermi levels, the atoms of F_i are lower as another defect of charge +1, which isn't counted. There: One O lies between the sites, with 1 O at 1.49 Å and 2 In at 2.11 to 2.16 Å. One F lies on a 4-fold site of O, with 4 In at 2.28 to 2.37 Å and 6 O at 2.54 to 2.93 Å. Those two atoms are 2.54 Å apart. Of the host's other atoms, these have drawn apart: O–In from 2.21 to 2.96 Å.", "In HSE06 the host traps a hole by itself, 0.11 eV from the band's edge, so a further one that a defect holds no more than 0.05 eV deeper isn't counted."]}, "run_times": ["search of many r²SCAN relaxations, four at a time, in the small cell, 9 runs (80 to 81 atoms): 515 to 3,127 s each on 16 vCPUs (AMD EPYC).", "r²SCAN relaxation, in the main cell, 30 runs: 64 to 615 s each on 8 vCPUs (AMD EPYC, Intel Xeon).", "HSE06 band edges, in the primitive cell (40 atoms): 15 s on 32 vCPUs (AMD EPYC).", "r²SCAN band edges, in the primitive cell, 2 runs (40 atoms): 7 to 12 s each on 32 vCPUs (AMD EPYC).", "HSE06 relaxation, in the main cell, 20 runs: 6 to 42 s each on one H100.", "r²SCAN relaxation, in the large cell: 54 s on 32 vCPUs (AMD EPYC).", "r²SCAN relaxation, in the large cell, 3 runs: 6 to 18 s each on one H100.", "PBE0 relaxation, in the main cell, 4 runs: 6 to 16 s each on one H100.", "PBE0 band edges, in the primitive cell (40 atoms): 12 s on 32 vCPUs (AMD EPYC)."]}